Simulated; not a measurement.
{"formula": "PtSi4P4", "space_group": "P1", "property": "Bader charges", "method": {"name": "r²SCAN, with Bader's analysis of the density", "program": "our DFT code", "known_error": "In our tests on over 100 crystals, our DFT code's and VASP's mean charges of an element differed by 0.01 e in the median, and by about 0.3 e at most, in perchlorates, where our DFT code's match a calculation with all the electrons."}, "notes": ["Sites are numbered by element in the order of the structure's list, and are given only where an element's atoms differ by 0.05 e or more.", "A Bader charge is not an oxidation state: in a salt it's usually smaller, and in an alloy it also counts how the atoms share the space.", "Our own script averages the atoms' charges, and gives any maximum of the density on a bond between two like atoms of a non-metal or metalloid to those atoms.", "The values leave out spin–orbit coupling."], "caution": "The crystal's structure or ground state is in some doubt; see the notes after the results.", "structure": {"cell": {"a": 5.107, "b": 5.941, "c": 6.143, "alpha": 88.74, "beta": 72.29, "gamma": 66.12}, "sites": [["Pt", "1a", 0, 0, 0], ["Si", "1a", 0.2835, 0.3733, 0.386], ["Si", "1a", 0.4351, 0.6349, 0.8304], ["Si", "1a", 0.7073, 0.7799, 0.205], ["Si", "1a", 0.893, 0.0128, 0.6519], ["P", "1a", 0.2026, 0.0402, 0.3008], ["P", "1a", 0.4146, 0.2989, 0.7029], ["P", "1a", 0.6495, 0.4325, 0.0975], ["P", "1a", 0.8164, 0.687, 0.5401]], "relaxed_in": "r²SCAN", "starting_structure": "a calculated one from the Alexandria database"}, "values": {"mean_charges_e": {"Pt": -1.06, "Si": 1.75, "P": -1.49}, "charges_of_unlike_sites_e": {"Si1": 1.98, "Si2": 1.77, "Si3": 1.5, "Si4": 1.78, "P1": -1.35, "P2": -1.61, "P3": -1.25, "P4": -1.74}, "mean_basin_volumes_Å3": {"Pt": 23.7, "Si": 10.2, "P": 24.2}}, "ground_state": {"method": "r²SCAN", "program": "our DFT code", "energy_above_hull_meV_per_atom": 79, "magnetic_order": "none"}, "notes_on_the_results": {"notes": ["The remaining notes are on the crystal's structure and ground state.", "In r²SCAN, a gap as narrow as this crystal's is often half the real one, or less."]}, "run_times": {"this_property": ["Our DFT code, r²SCAN single point with Bader charges (9 atoms, 270 k-points): 13 s on 16 vCPUs (AMD EPYC)."]}}